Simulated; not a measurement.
{"formula": "Ba2Cu2Zn3", "space_group": "C2/m", "property": "Bader charges", "method": {"name": "r²SCAN, with Bader's analysis of the density", "program": "our DFT code", "known_error": "In our tests on over 100 crystals, our DFT code's and VASP's mean charges of an element differed by 0.01 e in the median, and by about 0.3 e at most, in perchlorates, where our DFT code's match a calculation with all the electrons."}, "notes": ["Sites are numbered by element in the order of the structure's list, and are given only where an element's atoms differ by 0.05 e or more.", "A Bader charge is not an oxidation state: in a salt it's usually smaller, and in an alloy it also counts how the atoms share the space.", "Our own script averages the atoms' charges, and gives any maximum of the density on a bond between two like atoms of a non-metal or metalloid to those atoms.", "Electrons between the atoms, as in an electride, count as an atom's unless the density has a maximum there."], "values": {"mean_charges_e": {"Ba": 1.02, "Cu": -0.52, "Zn": -0.33}, "charges_of_unlike_sites_e": {"Zn1": -0.29, "Zn2": -0.35}, "mean_basin_volumes_Å3": {"Ba": 29.3, "Cu": 19.1, "Zn": 20.9}}, "structure": {"cell": {"a": 11.865, "b": 4.095, "c": 7.837, "beta": 123.26}, "sites": [["Ba", "4i", 0.368, 0, 0.2436], ["Cu", "4i", 0.38, 0, 0.8024], ["Zn", "2a", 0, 0, 0], ["Zn", "4i", 0.1648, 0, 0.4238]], "relaxed_in": "r²SCAN", "starting_structure": "a calculated one from the Alexandria database"}, "ground_state": {"method": "r²SCAN", "program": "our DFT code", "energy_above_hull_meV_per_atom": 47, "magnetic_order": "none"}, "run_times": {"this_property": ["Our DFT code, r²SCAN single point with Bader charges (7 atoms, 640 k-points): 14 s on 16 vCPUs (AMD EPYC)."]}}